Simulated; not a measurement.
{"formula": "GeS2", "space_group": "I4_1/acd", "property": "band gap under pressure", "method": {"name": "r²SCAN+rVV10, from cells of slightly less and more volume with the shape and atoms relaxed, at 0 K", "program": "dft", "known_error": "In our tests of r²SCAN on nine mostly stiff crystals without moments, the gap's dE/d ln V was on average 1.0 eV from the measured one and its dE/dP 7 meV per GPa, though a soft crystal's error per GPa can be many times that."}, "notes": ["The remaining notes are on the crystal's structure and ground state.", "The gap in r²SCAN+rVV10 is typically 20 to 30% too narrow, by our tests."], "structure": {"origin_choice": 2, "cell": {"a": 11.046, "c": 18.837}, "sites": [["Ge", "32g", 0.0943, 0.1247, 0.3109], ["S", "16d", 0, 0.25, 0.0137], ["S", "16e", 0.2125, 0, 0.25], ["S", "32g", 0.0307, 0.0136, 0.8759]], "relaxed_in": "r²SCAN+rVV10", "starting_structure": "a calculated one from the Materials Project"}, "values": {"gap_slope_with_pressure_meV_per_GPa": -80.5, "gap_slope_with_log_volume_eV": 1.31, "least_direct_gap_slope_with_log_volume_eV": 1.38, "hydrostatic_bulk_modulus_GPa": 16.2}, "measured": ["Measured on GeS2 (amorphous): bulk modulus 13.5 GPa."], "ground_state": {"method": "r²SCAN+rVV10", "program": "dft", "energy_above_hull_meV_per_atom": 0, "band_gap_eV": 2.55, "magnetic_order": "none"}, "notes_on_the_results": {"notes": ["With 2% less and more volume (steps of 0.02 in ln V), and the shape and atoms relaxed, the pressure changes by +0.34 and −0.31 GPa, which is a bulk modulus of 16.2 GPa. Each 1% of volume changes a by 0.59% and c by −0.18%.", "The r²SCAN+rVV10 gap changes by −25 meV when squeezed and by +27 meV when stretched, so dE/d ln V is 1.31 eV and dE/dP is −80.5 meV per GPa.", "The least direct gap changes by −27 meV when squeezed and by +29 meV when stretched, so its dE/d ln V is 1.38 eV and its dE/dP is −85.2 meV per GPa."]}, "run_times": {"this_property": ["r²SCAN+rVV10 relaxation in a fixed cell, 7 runs (48 atoms, 32 k-points): from 19 s (1 step) to 44 s (4 steps) on 16 vCPUs (AMD EPYC), summing to 3.3 min.", "r²SCAN+rVV10 single point with band energies, 3 runs (48 atoms, bands at 12 k-points): from 16 s (16 k-points) to 17 s (2×2×2 k-mesh) on 16 vCPUs (AMD EPYC), summing to 49 s.", "Together these used 65 vCPU-minutes."]}}